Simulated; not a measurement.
{"formula": "Sr3CaSb2S", "space_group": "Immm", "property": "spin–orbit splittings at the band edges", "method": {"name": "r²SCAN with spin–orbit coupling", "program": "dft", "known_error": "In our tests on 11 semiconductors with no atom heavier than tellurium, r²SCAN's split-off energies were typically 5% under the measured ones (in Carrier and Wei, arXiv:cond-mat/0403409), while its gaps are usually too narrow, and its spin splittings have had only one test against measurement (Sakano et al., arXiv:1205.3005)."}, "notes": ["The bands, and so the gap, were made self-consistent with spin–orbit coupling, with no atom moved.", "The crystal has an inversion, which with time reversal keeps every level twofold, so no band's spins are split.", "Coordinates of k are in the reciprocal axes of the conventional cell.", "The remaining notes are on the crystal's structure and ground state.", "Without spin–orbit coupling, a narrow gap in r²SCAN+rVV10 of a compound of Sb, Te, Hg or Tl can be too wide as well as too narrow.", "With spin–orbit coupling a gap in r²SCAN+rVV10 is usually too narrow, so it needn't be nearer the real one than the gap without."], "caution": "Some of these results are doubtful; see the notes after them.", "structure": {"cell": {"a": 5.209, "b": 5.393, "c": 17.2}, "sites": [["Sr", "2a", 0, 0, 0], ["Sr", "4j", 0.5, 0, 0.3239], ["Ca", "2c", 0.5, 0.5, 0], ["Sb", "4j", 0.5, 0, 0.1327], ["S", "2d", 0.5, 0, 0.5]], "relaxed_in": "r²SCAN+rVV10", "starting_structure": "a calculated one from the Alexandria database"}, "values": {"r²SCAN_gap_without_the_coupling_eV": 1.18, "r²SCAN_gap_with_the_coupling_eV": 1.04, "valence_top_at": "Γ", "conduction_bottom_at": "zone-boundary point k = (0, 0, 1)", "valence_spin_splitting_meV": 0, "valence_spin_splitting_coefficient_α_eV_Å": 0, "conduction_spin_splitting_meV": 0, "conduction_spin_splitting_coefficient_α_eV_Å": 0}, "ground_state": {"method": "r²SCAN+rVV10", "program": "dft", "energy_above_hull_meV_per_atom": 77, "magnetic_order": "none"}, "notes_on_the_results": {"notes": ["Without the coupling, the valence edge at Γ has three levels within 304 meV. With it, the second pair of levels there lies 171 meV lower than the first, and the third 657 meV lower. The closest fit to one threefold level has a split-off energy of 521 meV. That doesn't count as a value, since levels so far apart may be unrelated, and fit by chance.", "Without the coupling, the conduction edge isn't a threefold level that lies clear of the other bands, so it gets no split-off energy."]}, "run_times": {"this_property": ["r²SCAN single point, 2 runs (7 atoms): 6 s (36 k-points) and 14 s (147 k-points) on 4 vCPUs (AMD EPYC).", "r²SCAN single point with band energies, 2 runs (7 atoms, 36 k-points): 7 s (bands at 8 k-points) and 16 s (bands at 63 k-points) on 4 vCPUs (AMD EPYC).", "r²SCAN+SOC single point with band energies (7 atoms, 36 k-points, with a search for the band edges over many further k-points): 10 s on 16 vCPUs (AMD EPYC).", "Together these used 5.5 vCPU-minutes."]}}